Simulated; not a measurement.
{"formula": "HgCd2Se3", "space_group": "Cc", "property": "point defect", "of": {"defect": "Se vacancy", "site": ["Se", "4a", 0.3732, 0.4159, 0.1234]}, "method": {"name": "HSE06 supercell at one k-point, with the atoms held where r²SCAN+rVV10 left them after a search in PBEsol, and corrected for its size", "program": "VASP 6.6.1, with our DFT code for the band gap and the permittivities, and pydefect 0.10.1 for the correction", "known_error": "Seven anion vacancies' levels were 0.5 eV from measured ones on average."}, "notes": ["A shallow level's depth isn't the hybrid's own, since the model takes its mass and permittivity from the study in r²SCAN.", "The remaining notes are on the crystal's structure and ground state.", "With spin–orbit coupling a gap in r²SCAN+rVV10 is usually too narrow, so it needn't be nearer the real one than the gap without."], "caution": "Some of these results are doubtful; see the notes after them.", "values": {"host_band_gap_eV": 0.94, "stable_charges": [2, 1, 0], "further_charges_may_be_stable": true, "transition_levels": [{"charges": "+2/+1", "above_valence_band_eV": 0.91, "below_conduction_band_eV": 0.02, "kind": "shallow donor"}, {"charges": "+1/0", "above_valence_band_eV": 0.94, "below_conduction_band_eV": 0.0, "kind": "shallow donor"}]}, "structure": {"cell": {"a": 7.488, "b": 12.97, "c": 7.495, "beta": 109.52}, "sites": [["Hg", "4a", 0, 0.0839, 0], ["Cd", "4a", 0.0005, 0.25, 0.5007], ["Cd", "4a", 0.4986, 0.083, 0.5007], ["Se", "4a", 0.3732, 0.4159, 0.1234], ["Se", "4a", 0.3744, 0.2486, 0.627], ["Se", "4a", 0.3773, 0.0836, 0.127]], "relaxed_in": "r²SCAN+rVV10", "starting_structure": "a calculated one from the Alexandria database"}, "ground_state": {"method": "r²SCAN+rVV10", "program": "our DFT code", "energy_above_hull_meV_per_atom": 12, "magnetic_order": "none"}, "notes_on_the_results": {"notes": ["Charges from +2 to 0 were calculated, in a supercell of 48 atoms whose images lie 11.4 Å apart. There, at one mean-value k-point, away from Γ, VASP relaxed nine defect structures with PBEsol, and then, with r²SCAN+rVV10, the best at each charge that the defect held. A relaxation stops, often at its first step in the second functional, once it is predicted to gain under 4 meV more in the first or 8 meV in the second, and that gain is counted. One that runs out of steps may have up to 50 meV left. The size correction (after Kumagai and Oba) uses a static permittivity of 12.6 to 13.7 by axis, from our DFT code's perturbation theory with r²SCAN. That functional gives this crystal a direct gap of only 0.48 eV, so the permittivity is a rough one, from a coarse k-mesh that avoids the points of high symmetry. Of three sites it is on the one that is lowest at a charge of +2, by 0.19 and 0.20 eV in PBEsol. Its other charges were started only there, and on another site its levels may differ.", "VASP then ran HSE06 on three of the defect's structures and on the perfect cell, with the atoms held. Those are the states that were stable in r²SCAN or might become so, and the hybrid hasn't tested any other charge. The valence-band top is the perfect cell's highest level, moved by r²SCAN's step from its k-point to the true top, and the gap of 0.9 eV is HSE06's by our DFT code. These values leave out spin–orbit coupling, which narrows the ground state's gap by 0.10 eV.", "As the Fermi level rises through the gap, the defect's charge goes from +2 to +1, then 0. (+2/+1) is shallow: no deeper state of its electron was found, and a hydrogen-like model with a calculated band mass of 0.076 free-electron masses binds it by roughly 0.024 eV. (+1/0) is shallow: no deeper state of its electron was found, and a hydrogen-like model with a calculated band mass of 0.076 free-electron masses binds it by under 0.01 eV. No negative state was found to be stable in the gap.", "Counting from the valence-band top, the study from r²SCAN+rVV10's energies, in the same gap, has (+2/0) at 0.67 eV.", "At a charge of +2, its 2 nearest Cd (at first 2.64 Å away) move about 0.65 Å outwards, and its 2 nearest Hg (at first 2.66 Å away) move about 0.65 Å outwards.", "No run was made at a negative charge, since the search stops where PBEsol shows no level of the defect's own for more electrons, so such a state isn't ruled out.", "The remaining notes are on the crystal's structure and ground state.", "In r²SCAN+rVV10, a gap as narrow as this crystal's is often half the real one, or less."]}, "run_times": {"this_property": ["Our DFT code, r²SCAN single point, 2 runs (12 atoms): 16 s (3×3×3 k-mesh) and 46 s (5×5×5 k-mesh) on 4 vCPUs (AMD EPYC).", "Our DFT code, r²SCAN single point with band energies (12 atoms, 84 k-points, bands at 136 k-points): 34 s on 16 vCPUs (AMD EPYC).", "Our DFT code, r²SCAN single point with band energies, 2 runs (12 atoms): 28 s (63 k-points, bands at 4 k-points) and 34 s (84 k-points, bands at 5 k-points) on 4 vCPUs (AMD EPYC).", "Our DFT code, HSE06 single point (12 atoms, 60 k-points): 2.1 min on 32 vCPUs (AMD EPYC).", "Our DFT code, r²SCAN DFPT permittivity and Born charges with their ground state (12 atoms, 3×3×3 k-mesh): 4.6 min on 16 vCPUs (AMD EPYC).", "Our DFT code, r²SCAN DFPT Γ-point phonons with their ground state (12 atoms, 3×3×3 k-mesh): 34 min on 16 vCPUs (AMD EPYC).", "pydefect, finite-size charge corrections, 10 runs: 2 to 4 s each on 4 vCPUs (AMD EPYC), summing to 25 s.", "Its runs, timed or not, include those on the perfect crystal, and the semilocal search for the defect's structures."]}}